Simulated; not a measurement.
{"formula": "NiPd14Au", "space_group": "Amm2", "property": "relaxed structure and formation energy", "method": {"name": "r²SCAN", "program": "dft", "known_error": "On magnetic metals in our tests, it missed measured formation enthalpies by 0.08 eV per atom and volumes by 2% on average. Its competing phases and elements may have used any of our builds. Put on one zero, their energies agreed within 0.13 meV per atom in nine of ten, but about one magnetic run in fifty ended in another state."}, "notes": ["A learned potential took the relaxation's first steps, and DFT finished it. No distortion of lower symmetry was looked for, except any that an order of spins or orbitals brings, so the crystal may be unstable against one.", "The values with spin–orbit coupling rest on a further run, with no atom moved and the spins started along c. All the others leave it out.", "The hull is built from a list of measured and predicted phases of these elements, in the same method. Most of those were relaxed by a learned potential and then loosely by DFT, which in a few left the potential's cell as it was.", "In our tests the cohesive energies of 22 transition metals missed by 0.4 eV per atom on average, and a compound carries its elements' errors in proportion.", "The states at the Fermi level are averaged over about 0.1 eV.", "A label such as Pd1 counts that element's sites, in the structure's order.", "The formation energy is relative to ferromagnetic fcc Ni, fcc Pd (ferromagnetic in r²SCAN, unlike the real metal; the moments lower that metal by about 10 meV per Pd atom) and fcc Au.", "Our list of phases has no other structure of this formula, so none was compared.", "r²SCAN can give a metal moments that are too large, or that the real one lacks, and can choose the wrong order."], "structure": {"cell": {"a": 9.094, "b": 5.509, "c": 9.551}, "sites": [["Ni", "2a", 0, 0, 0], ["Pd", "2b", 0.5, 0, 0.1729], ["Pd", "2b", 0.5, 0, 0.6732], ["Pd", "4c", 0.2467, 0, 0.8406], ["Pd", "4c", 0.2522, 0, 0.3389], ["Pd", "4d", 0, 0.2499, 0.2554], ["Pd", "4e", 0.5, 0.2492, 0.9234], ["Pd", "8f", 0.2481, 0.247, 0.0892], ["Au", "2a", 0, 0, 0.5047]], "relaxed_in": "r²SCAN", "before_relaxation": {"source": "a calculated one from the Alexandria database", "space_group": "Amm2", "cell": {"a": 9.193, "b": 5.558, "c": 9.66}, "sites": [["Ni", "2a", 0, 0, 0], ["Pd", "2b", 0.5, 0, 0.1691], ["Pd", "2b", 0.5, 0, 0.6697], ["Pd", "4c", 0.246, 0, 0.8367], ["Pd", "4c", 0.2523, 0, 0.3345], ["Pd", "4d", 0, 0.2493, 0.2504], ["Pd", "4e", 0.5, 0.2493, 0.9196], ["Pd", "8f", 0.2479, 0.2471, 0.0849], ["Au", "2a", 0, 0, 0.4997]]}}, "values": {"formation_energy_eV_per_atom": 0.01, "energy_above_hull_meV_per_atom": 29, "cohesive_energy_eV_per_atom": 4.08, "band_gap_eV": 0.0, "states_at_fermi_level_per_eV_per_atom": 1.08, "unenhanced_sommerfeld_coefficient_mJ_per_K2_per_mol_of_atoms": 2.55, "density_g_per_cm3": 12.11, "volume_Å3_per_atom": 14.95, "magnetic_order": "ferromagnetic", "kind_of_order_is_decided_in_this_method": true, "net_moment_μB_per_formula_unit": 6.26, "formation_energy_with_spin_orbit_eV_per_atom": 0.007, "band_gap_with_spin_orbit_eV": 0.0, "states_at_fermi_level_with_spin_orbit_per_eV_per_atom": 1.15, "dimensions_of_bonding": 3, "is_polar": true, "nearest_neighbours_Å": {"Ni–Pd": 2.71, "Pd–Pd": 2.72, "Pd–Au": 2.75}, "neighbours": {"Ni": "10 Pd (4 at 2.71, 4 at 2.77 and 2 at 2.80 Å) and 2 Au at 2.75 Å [anticuboctahedron]", "Pd1, Pd2 and Pd6": "12 Pd at 2.75 to 2.80 Å [anticuboctahedron]", "Pd3": "1 Ni at 2.71 Å and 11 Pd at 2.74 to 2.80 Å [cuboctahedron]", "Pd4": "11 Pd at 2.75 to 2.79 Å and 1 Au at 2.79 Å [cuboctahedron]", "Pd5": "2 Ni at 2.71 and 2.80 Å, 2 Au at 2.75 and 2.76 Å and 8 Pd (1 at 2.75, 5 at 2.76 and 2 at 2.79 Å) [anticuboctahedron]", "Pd7": "10 Pd at 2.72 to 2.80 Å, 1 Ni at 2.77 Å and 1 Au at 2.77 Å [cuboctahedron]", "Au": "10 Pd at 2.75 to 2.79 Å and 2 Ni at 2.75 Å [anticuboctahedron]"}, "lowest_mixture_of_other_formulas": [{"formula": "Pd", "share_of_atoms": 0.5}, {"formula": "Pd3Au", "space_group": "Pm-3m", "share_of_atoms": 0.25, "formation_energy_eV_per_atom": -0.055, "structure_is_from": "the Materials Project"}, {"formula": "NiPd3", "space_group": "P4/mmm", "share_of_atoms": 0.25, "formation_energy_eV_per_atom": -0.023, "structure_is_by_analogy": true}], "energy_above_that_mixture_meV_per_atom": 29}, "run_times": {"relaxation_and_ground_state": ["The learned potential PET-OMat, first guess at the structure, which DFT may not use (16 atoms): 12 s on 4 vCPUs (AMD EPYC).", "r²SCAN single point, 2 runs (16 atoms): 47 s (128 k-points, light settings) and 79 s (48 k-points, spin-polarised) on 4 vCPUs (Intel Xeon).", "r²SCAN single point, 12 runs (spin-polarised): from 36 s (16 atoms, 128 k-points, light settings) to 7.1 min (64 atoms, 48 k-points, light settings) on 16 vCPUs, summing to 31 min.", "r²SCAN relaxation (16 atoms, 180 k-points, spin-polarised, 5 steps): 85 s on 16 vCPUs (Intel Xeon).", "r²SCAN single point with band energies (16 atoms, 1,008 k-points, bands at 188 k-points, spin-polarised): 5.3 min on 16 vCPUs (Intel Xeon).", "r²SCAN single point with density of states (16 atoms, 108 k-points, 864-point k-mesh for the density of states, spin-polarised): 88 s on 16 vCPUs (Intel Xeon).", "r²SCAN+SOC single point with density of states (16 atoms, 108 k-points, 864-point k-mesh for the density of states): 8.4 min on 16 vCPUs (Intel Xeon).", "Together these used 13 vCPU-hours."]}}